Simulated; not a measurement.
{"formula": "HfTi4Sn", "space_group": "P6/mmm", "property": "altermagnetism and spin splitting", "method": {"name": "r²SCAN", "program": "dft", "known_error": "Its classing of a given order agreed with a second analysis for all 137 antiferromagnets in our tests, so it is as sure as the calculated order and structure."}, "notes": ["In the calculated order, spins are opposed in all of the Ti–Ti pairs at 2.73 Å and in none at 2.85 Å. The real crystal's pattern can be another.", "The values leave out spin–orbit coupling."], "caution": "The crystal's structure or ground state is in some doubt; see the notes after the results.", "values": {"is_altermagnet": false, "largest_spin_moment_within_a_sphere_μB": 0.86}, "structure": {"cell": {"a": 4.723, "c": 5.771}, "sites": [["Hf", "1a", 0, 0, 0], ["Ti", "4h", "1/3", "2/3", 0.2471], ["Sn", "1b", 0, 0, 0.5]], "relaxed_in": "r²SCAN", "starting_structure": "a calculated one from the Alexandria database"}, "ground_state": {"method": "r²SCAN", "program": "dft", "energy_above_hull_meV_per_atom": 55, "magnetic_order": "antiferromagnetic"}, "notes_on_the_results": {"notes": ["It isn't an altermagnet, since an inversion takes one spin's atoms to the other's, which makes the two spins' bands the same at every k-point. None of the orders that were searched is one.", "The remaining notes are on the crystal's structure and ground state.", "Only some starts reach its moments, and DFT often gives such a metal moments that the real one lacks, so this one's may not be real."]}}